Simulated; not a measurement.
{"formula": "NiIr3B3", "space_group": "R-3", "property": "Bader charges", "method": {"name": "r²SCAN, with Bader's analysis of the density", "program": "our DFT code", "known_error": "In our tests on over 100 crystals, our DFT code's and VASP's mean charges of an element differed by 0.01 e in the median, and by about 0.3 e at most, in perchlorates, where our DFT code's match a calculation with all the electrons."}, "notes": ["A Bader charge is not an oxidation state: in a salt it's usually smaller, and in an alloy it also counts how the atoms share the space.", "Our own script averages the atoms' charges, and gives any maximum of the density on a bond between two like atoms of a non-metal or metalloid to those atoms.", "Electrons between the atoms, as in an electride, count as an atom's unless the density has a maximum there.", "The values leave out spin–orbit coupling."], "structure": {"cell": {"a": 6.245, "c": 13.623}, "sites": [["Ni", "6c", 0, 0, 0.1702], ["Ir", "18f", 0.009, 0.3059, 0.6004], ["B", "18f", 0.008, 0.3716, 0.4299]], "relaxed_in": "r²SCAN", "starting_structure": "a calculated one from the Alexandria database"}, "values": {"mean_charges_e": {"Ni": 0.28, "Ir": -0.32, "B": 0.23}, "mean_basin_volumes_Å3": {"Ni": 9.0, "Ir": 16.3, "B": 6.3}}, "ground_state": {"method": "r²SCAN", "program": "our DFT code", "energy_above_hull_meV_per_atom": 50, "magnetic_order": "none"}, "run_times": {"this_property": ["Our DFT code, r²SCAN single point with Bader charges (14 atoms, 640 k-points): 16 s on 16 vCPUs (AMD EPYC)."]}}